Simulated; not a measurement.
{"formula": "Cr2N", "space_group": "P-31m", "property": "relaxed structure and ground state", "method": {"name": "vdW-DF-cx", "program": "VASP 6.6.1", "in_general": "The crystal is relaxed with density functional theory in VASP, a plane-wave PAW code, using vdW-DF-cx, a nonlocal van der Waals functional, with spin. DFT starts from a learned potential's guess (PET-MAD or PET-OMat) where that lies near the starting structure, and from the starting structure too where the guess goes far. A few collinear magnetic orders are tried wherever a moment survives, and the relaxation keeps the starting symmetry unless such an order lowers it. All this is at 0 K, for perfectly ordered crystals, without zero-point energy, spin–orbit coupling or a Hubbard U. VASP gives the energies, forces and stresses, and our own optimiser moves the atoms and the cell, with the stress corrected for the finite cutoff."}, "notes": ["This is the lowest state found from 19 collinear starts."], "structure": {"cell": {"a": 4.736, "c": 4.36}, "sites": [["Cr", "6k", 0.3266, 0, 0.2526], ["N", "1a", 0, 0, 0], ["N", "2d", "1/3", "2/3", 0.5]], "relaxed_in": "vdW-DF-cx", "starting_structure": "a measured one from the Crystallography Open Database", "before_relaxation": {"space_group": "P-31m", "cell": {"a": 4.811, "c": 4.477}, "sites": [["Cr", "6k", 0.333, 0, 0.2491], ["N", "1a", 0, 0, 0], ["N", "2d", "1/3", "2/3", 0.5]]}}, "values": {"volume_Å3_per_atom": 9.41, "density_g_per_cm3": 6.94, "formation_energy_eV_per_atom": -0.53, "band_gap_eV": 0.0, "magnetic_order": "none"}, "measured": ["Measured at an unlisted temperature: a = 4.811 Å and c = 4.477 Å (Cabana et al., Inorganic Chemistry, 2004; COD 4311894). The relaxed volume is 5.6% smaller. In the measured cell, the relaxed fractional coordinates put every atom within 0.04 Å of its measured place."], "notes_on_the_results": {"notes": ["Relaxed Cr₂N: space group P-31m, 9 atoms in the primitive cell, 9.41 Å³ per atom, 6.94 g/cm³", "Neighbours: Cr has 3 N (1 at 1.90 and 2 at 1.93 Å) and 12 Cr at 2.65 to 2.76 Å. N1 has 6 Cr at 1.90 Å [NCr₆ octahedron]. N2 has 6 Cr at 1.93 Å [NCr₆ octahedron].", "Formation energy: −0.530 eV per atom, from antiferromagnetic bcc Cr (space group Im-3m) and N₂ molecules.", "Magnetism: no moments.", "Band gap (vdW-DF-cx): none, so it is a metal. The density of states at the Fermi level, averaged over about 0.1 eV, is 1.01 per eV per atom."]}, "run_times": {"this_calculation": ["VASP, vdW-DF-cx single point, 20 runs (9 atoms): from 56 s (392 k-points, light settings) to 7.8 min (7×7×7 k-mesh, spin-polarised, light settings) on 16 vCPUs, summing to 59 min.", "VASP, vdW-DF-cx single point, 9 runs (18 atoms, spin-polarised): from 5.2 min (196 k-points, light settings) to 23 min (324 k-points) on 32 vCPUs, summing to 87 min.", "The learned potential PET-OMat, finite-difference Hessian to precondition DFT's relaxation, 6 runs: from 8 s (9 atoms) to 11 s (18 atoms) on 4 vCPUs, summing to 55 s.", "VASP, vdW-DF-cx relaxation, 3 runs (9 atoms): from 5.8 min (648 k-points, 4 steps) to 8.0 min (7×7×7 k-mesh, 6 steps) on 16 vCPUs (AMD EPYC), summing to 20 min.", "VASP, vdW-DF-cx relaxation, 3 runs (18 atoms, spin-polarised): from 21 min (144 k-points, 8 steps) to 32 min (324 k-points, 3 steps) on 32 vCPUs (AMD EPYC), summing to 78 min.", "VASP, vdW-DF-cx single point with band energies (9 atoms, 9×9×9 k-mesh, bands at 176 k-points): 3.6 min on 16 vCPUs (AMD EPYC).", "Together these used 110 vCPU-hours."]}}